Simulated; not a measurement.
{"formula": "Hf(BH4)4", "space_group": "P-43m", "property": "lattice thermal conductivity", "of": {"temperature_K": 300}, "method": {"name": "harmonic phonons by finite displacements in r²SCAN+rVV10", "program": "Our DFT code for the forces and phonopy 4.13 for the interpolation, with our own scripts for the force constants and sums", "known_error": "In our tests of r²SCAN, 11 of 136 crystals with a measured structure had an imaginary mode, and in 7 crystals whose lowest mode was at 20i to 73i cm⁻¹, VASP's lay within 9 cm⁻¹ of it."}, "notes": ["The low modes, which move whole molecules or free atoms against one another, weren't tested against measurement.", "The values leave out spin–orbit coupling.", "The remaining notes are on the crystal's structure and ground state.", "In a crystal of molecules, the gap in r²SCAN+rVV10 was typically 35 to 45% narrower than by G₀W₀ in our tests."], "caution": "Some of these results are doubtful; see the notes after them.", "values": {"conductivity_W_per_m_K": null}, "structure": {"cell": {"a": 5.74}, "sites": [["Hf", "1a", 0, 0, 0], ["B", "4e", 0.2293, 0.2293, 0.2293], ["H", "4e", 0.3485, 0.3485, 0.3485], ["H", "12i", 0.2606, 0.2606, 0.0171]], "relaxed_in": "r²SCAN+rVV10", "starting_structure": "a calculated one from the Materials Project"}, "ground_state": {"method": "r²SCAN+rVV10", "program": "our DFT code", "energy_above_hull_meV_per_atom": 0, "magnetic_order": "none"}, "notes_on_the_results": {"notes": ["No conductivity was calculated, since the Boltzmann equation needs every phonon to be real.", "There are imaginary modes at 5 of the 5 wavevectors that were calculated. The lowest calculated mode is 208i cm⁻¹ at R. It has 100% of its kinetic energy on H. H moves furthest. So the crystal would distort at 0 K, unless zero-point motion prevents it. Heat can make such a structure stable, which harmonic phonons can't show."]}, "run_times": {"this_property": ["Our DFT code, r²SCAN+rVV10 single point (21 atoms, 4×4×4 k-mesh): 13 s on 4 vCPUs (Intel Xeon).", "Our DFT code, r²SCAN+rVV10 single point, 46 runs: from 7 s (21 atoms, 4×4×4 k-mesh) to 39 s (84 atoms, 16 k-points) on 16 vCPUs, summing to 12 min.", "Our DFT code, r²SCAN DFPT permittivity and Born charges with their ground state (21 atoms, 54 k-points, further k-points of its own for the field's response): 6 s on 16 vCPUs (Intel Xeon).", "phonopy, phonon spectrum and thermal properties from given force constants (21 atoms): 3 s on 4 vCPUs (AMD EPYC).", "phonopy, phonon density of states from given force constants (21 atoms): 3 s on 4 vCPUs (AMD EPYC).", "Together these used 3.2 vCPU-hours."]}}